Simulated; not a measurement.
{"formula": "Ag2SeO3", "space_group": "P2_1/c", "property": "phonon spectrum", "method": {"name": "harmonic phonons by finite displacements in r²SCAN", "program": "The DFT code for the forces and phonopy 4.13 for the interpolation, with our own scripts for the force constants and sums", "known_error": "In our tests of r²SCAN on insulators without moments, the highest optical frequency at Γ, without any longitudinal shift, was typically 1.3% from the measured one (91 crystals) and the entropy at 298 K 1.2% (62), with nine in ten within about 6 and 4%, but one soft polar mode was 30% too low."}, "notes": ["The force constants are from frozen waves at 8 distinct wavevectors, on a superlattice that is at least 9 Å across.", "The LO–TO splitting is from Born charges and ε∞ found by perturbation theory with r²SCAN.", "The optical frequencies at Γ are without the shift of the longitudinal modes.", "The sums over the modes are given whether or not the crystal survives to each temperature, and leave out anharmonicity and thermal expansion.", "An instability between the calculated wavevectors could be missed, as could a weak one to a uniform strain.", "The Debye temperature is that of a Debye spectrum with the same mean frequency, and can lie far from the usual one, which rests on the sound waves.", "The dispersion's lines are in the reciprocal axes of the conventional cell, and run from Γ up to the wave that doubles the primitive cell. A point with * is interpolated, which is least sure for the lowest branches, and can make a real mode imaginary. At ζ = 0 the longitudinal modes have their shift for that direction. On a superlattice under 10 Å across, a low mode with * can be off by half or more, as one was in our test of HfVGe. Here the interpolation may well make the lowest modes too soft.", "Wavevectors q are in the reciprocal axes of the conventional cell.", "The remaining notes are on the crystal's structure and ground state.", "r²SCAN puts Cu's and Ag's filled d levels too high, so such a compound's gap is typically 0.8 to 1.5 eV too narrow, and can close."], "caution": "Some of these results are doubtful; see the notes after them.", "values": {"has_imaginary_modes": false, "highest_frequency_cm-1": 765, "optical_frequencies_at_gamma_cm-1": [25, 30, 32, 35, 35, 42, 44, 47, 50, 56, 57, 57, 62, 62, 68, 70, 71, 74, 78, 83, 84, 90, 103, 114, 118, 128, 128, 130, 130, 134, 138, 138, 139, 150, 155, 163, 185, 204, 207, 212, 217, 223, 234, 235, 250, 364, 367, 371, 373, 375, 384, 392, 393, 416, 422, 425, 430, 644, 650, 657, 668, 671, 674, 697, 724, 751, 755, 756, 756], "highest_longitudinal_frequency_at_gamma_cm-1": 757, "frequencies_at_zone_boundary_cm-1": {"q = (0, 1/2, 0)": [17, 17, 21, 21, 34, 34, 36, 36, 42, 42, 52, 52, 54, 54, 62, 62, 66, 66, 67, 67, 76, 76, 80, 80, 108, 108, 112, 112, 130, 130, 132, 132, 135, 135, 138, 138, 153, 153, 181, 181, 202, 202, 217, 217, 233, 233, 243, 243, 366, 366, 372, 372, 389, 389, 391, 391, 419, 419, 429, 429, 646, 646, 668, 668, 685, 685, 728, 728, 753, 753, 756, 756], "q = (0, 1/2, 1/2)": [20, 20, 26, 26, 32, 32, 36, 36, 47, 47, 51, 51, 54, 54, 58, 58, 67, 67, 70, 70, 76, 76, 84, 84, 119, 119, 122, 122, 127, 127, 128, 128, 142, 142, 151, 151, 157, 157, 163, 163, 205, 205, 209, 209, 238, 238, 241, 241, 368, 368, 373, 373, 382, 382, 384, 384, 427, 427, 431, 431, 651, 651, 659, 659, 692, 692, 698, 698, 755, 755, 757, 757], "q = (0, 0, 1/2)": [24, 24, 28, 28, 31, 31, 36, 36, 42, 42, 49, 49, 55, 55, 58, 58, 65, 65, 74, 74, 77, 77, 83, 83, 117, 117, 119, 119, 126, 126, 131, 131, 141, 141, 149, 149, 155, 155, 163, 163, 202, 202, 214, 214, 236, 236, 241, 241, 370, 370, 374, 374, 379, 379, 386, 386, 426, 426, 434, 434, 652, 652, 665, 665, 670, 670, 708, 708, 755, 755, 757, 757], "q = (1/2, 0, 1/2)": [28, 28, 38, 38, 40, 40, 41, 41, 51, 51, 54, 54, 59, 59, 66, 66, 69, 69, 70, 70, 81, 81, 92, 92, 115, 115, 124, 124, 130, 130, 134, 134, 138, 138, 148, 148, 150, 150, 159, 159, 163, 163, 180, 180, 205, 205, 209, 209, 364, 364, 380, 380, 386, 386, 397, 397, 427, 427, 440, 440, 669, 669, 674, 674, 683, 683, 692, 692, 756, 756, 761, 761], "q = (1/2, 1/2, 1/2)": [29, 29, 38, 38, 39, 39, 45, 45, 47, 47, 53, 53, 59, 59, 64, 64, 69, 69, 74, 74, 81, 81, 84, 84, 118, 118, 122, 122, 125, 125, 132, 132, 144, 144, 148, 148, 154, 154, 157, 157, 167, 167, 177, 177, 207, 207, 209, 209, 365, 365, 376, 376, 391, 391, 396, 396, 427, 427, 440, 440, 668, 668, 672, 672, 688, 688, 689, 689, 756, 756, 761, 761], "q = (1/2, 0, 0)": [30, 34, 35, 37, 38, 38, 41, 45, 50, 56, 57, 60, 61, 61, 61, 65, 66, 69, 71, 74, 80, 81, 92, 93, 101, 106, 115, 120, 126, 132, 134, 136, 138, 140, 144, 152, 155, 156, 156, 158, 165, 168, 174, 182, 199, 201, 205, 229, 363, 367, 372, 381, 388, 390, 400, 401, 428, 430, 434, 435, 665, 669, 669, 675, 679, 689, 696, 705, 751, 758, 758, 765], "q = (1/2, 1/2, 0)": [31, 31, 33, 33, 38, 38, 48, 48, 51, 51, 57, 57, 60, 60, 64, 64, 70, 70, 71, 71, 78, 78, 91, 91, 104, 104, 119, 119, 129, 129, 133, 133, 144, 144, 147, 147, 154, 154, 156, 156, 170, 170, 182, 182, 191, 191, 221, 221, 362, 362, 378, 378, 393, 393, 399, 399, 429, 429, 434, 434, 663, 663, 675, 675, 681, 681, 704, 704, 753, 753, 762, 762]}, "dispersion_cm-1": {"(ζ, 0, 0)": {"ζ = 0": [0, 0, 0, 25, 30, 32, 35, 35, 42, 44, 47, 51, 56, 57, 57, 62, 62, 68, 70, 71, 75, 78, 83, 84, 90, 106, 114, 119, 128, 128, 130, 133, 134, 138, 138, 150, 150, 155, 163, 185, 204, 207, 212, 217, 223, 234, 250, 251, 367, 371, 371, 373, 375, 384, 393, 393, 422, 425, 427, 430, 650, 657, 668, 671, 674, 692, 697, 728, 753, 755, 756, 756], "ζ = 1/4*": [18, 21, 29, 31, 34, 37, 37, 40, 48, 52, 54, 54, 56, 59, 61, 63, 65, 66, 69, 71, 76, 81, 84, 85, 95, 113, 113, 115, 123, 132, 132, 134, 140, 141, 145, 155, 155, 156, 160, 176, 177, 184, 194, 198, 207, 215, 226, 243, 365, 367, 370, 376, 385, 388, 396, 397, 426, 427, 432, 433, 659, 659, 669, 674, 676, 693, 693, 717, 751, 756, 757, 762], "ζ = 1/2": [30, 34, 35, 37, 38, 38, 41, 45, 50, 56, 57, 60, 61, 61, 61, 65, 66, 69, 71, 74, 80, 81, 92, 93, 101, 106, 115, 120, 126, 132, 134, 136, 138, 140, 144, 152, 155, 156, 156, 158, 165, 168, 174, 182, 199, 201, 205, 229, 363, 367, 372, 381, 388, 390, 400, 401, 428, 430, 434, 435, 665, 669, 669, 675, 679, 689, 696, 705, 751, 758, 758, 765]}, "(0, ζ, 0)": {"ζ = 0": [0, 0, 0, 25, 30, 32, 35, 35, 42, 44, 47, 50, 57, 57, 60, 62, 63, 68, 70, 74, 75, 78, 83, 84, 90, 103, 114, 118, 128, 128, 130, 130, 134, 138, 139, 144, 150, 155, 176, 185, 204, 207, 212, 220, 230, 234, 235, 250, 364, 367, 373, 374, 384, 390, 392, 393, 416, 424, 425, 430, 644, 650, 664, 671, 674, 697, 724, 730, 751, 755, 756, 756], "ζ = 1/4*": [9, 11, 21, 23, 27, 34, 34, 36, 41, 43, 48, 51, 55, 56, 60, 63, 64, 67, 68, 74, 76, 76, 77, 83, 97, 105, 113, 118, 128, 129, 131, 131, 134, 137, 138, 143, 151, 155, 178, 184, 203, 205, 214, 219, 231, 234, 238, 248, 364, 366, 373, 373, 386, 390, 391, 392, 417, 421, 427, 430, 644, 649, 665, 670, 677, 693, 726, 730, 751, 754, 756, 756], "ζ = 1/2": [17, 17, 21, 21, 34, 34, 36, 36, 42, 42, 52, 52, 54, 54, 62, 62, 66, 66, 67, 67, 76, 76, 80, 80, 108, 108, 112, 112, 130, 130, 132, 132, 135, 135, 138, 138, 153, 153, 181, 181, 202, 202, 217, 217, 233, 233, 243, 243, 366, 366, 372, 372, 389, 389, 391, 391, 419, 419, 429, 429, 646, 646, 668, 668, 685, 685, 728, 728, 753, 753, 756, 756]}, "(0, 0, ζ)": {"ζ = 0": [0, 0, 0, 25, 30, 32, 35, 36, 42, 44, 47, 53, 56, 57, 57, 62, 62, 68, 70, 71, 75, 78, 83, 84, 90, 105, 114, 119, 128, 128, 130, 130, 134, 138, 138, 150, 150, 155, 163, 185, 204, 207, 212, 217, 223, 234, 244, 250, 367, 371, 373, 373, 375, 384, 392, 393, 422, 425, 430, 438, 650, 657, 664, 668, 671, 674, 697, 725, 755, 756, 756, 757], "ζ = 1/4*": [12, 16, 25, 29, 30, 34, 35, 38, 40, 44, 49, 51, 52, 57, 58, 59, 59, 66, 71, 72, 76, 79, 82, 87, 102, 109, 118, 124, 128, 129, 130, 131, 133, 139, 142, 147, 151, 157, 159, 179, 204, 205, 208, 218, 229, 234, 244, 246, 368, 372, 373, 374, 375, 383, 389, 390, 424, 426, 431, 437, 650, 656, 665, 665, 671, 673, 700, 719, 755, 756, 757, 757], "ζ = 1/2": [24, 24, 28, 28, 31, 31, 36, 36, 42, 42, 49, 49, 55, 55, 58, 58, 65, 65, 74, 74, 77, 77, 83, 83, 117, 117, 119, 119, 126, 126, 131, 131, 141, 141, 149, 149, 155, 155, 163, 163, 202, 202, 214, 214, 236, 236, 241, 241, 370, 370, 374, 374, 379, 379, 386, 386, 426, 426, 434, 434, 652, 652, 665, 665, 670, 670, 708, 708, 755, 755, 757, 757]}}, "density_of_states": {"bin_width_cm-1": 40, "percent_of_modes": [9, 20, 8, 16, 7, 6, 1, 0, 0, 11, 5, 0, 0, 0, 0, 0, 6, 4, 5, 1]}, "mean_frequency_cm-1": 255, "mean_frequency_by_element_cm-1": {"Ag": 75, "Se": 241, "O": 380}, "debye_temperature_of_the_mean_frequency_K": 489, "widest_gap_cm-1": 196, "branch_groups": [{"branches": 48, "range_cm-1": [0, 255], "kinetic_energy_percent": {"Ag": 50, "O": 32, "Se": 18}}, {"branches": 8, "range_cm-1": [362, 401], "kinetic_energy_percent": {"O": 91}}, {"branches": 4, "range_cm-1": [416, 448], "kinetic_energy_percent": {"O": 80, "Se": 19}}, {"branches": 8, "range_cm-1": [644, 732], "kinetic_energy_percent": {"O": 81, "Se": 18}}, {"branches": 4, "range_cm-1": [751, 765], "kinetic_energy_percent": {"O": 90, "Se": 10}}], "zero_point_energy_meV_per_atom": 47.4, "vibrational_free_energy_meV_per_atom": {"50 K": 46, "100 K": 40, "200 K": 19, "298 K": -11, "600 K": -144, "1000 K": -377}, "vibrational_entropy_J_per_K_mol_atoms": {"50 K": 6.8, "100 K": 14.7, "200 K": 25.9, "298 K": 33.8, "600 K": 49.5, "1000 K": 61.8}, "isochoric_heat_capacity_J_per_K_mol_atoms": {"50 K": 8.8, "100 K": 13.8, "200 K": 18.5, "298 K": 21.0, "600 K": 23.7, "1000 K": 24.4}, "isochoric_specific_heat_at_298_K_J_per_g_K": 0.367, "mean_on_site_force_constant_N_per_m": {"Ag": 51, "Se": 500, "O": 187}, "rms_displacement_along_one_axis_at_298_K_Å": null, "rms_displacement_along_one_axis_at_0_K_Å": null, "rms_displacement_by_axis_at_298_K_Å": null}, "measured": ["Measured: highest zone-centre phonon 757 cm⁻¹ (powder, Raman).", "Measured: standard entropy 55 cal/(mol K) (298 K).", "Measured: standard entropy 55 cal/(mol K), or 38.4 J/(K·mol of atoms) (298 K).", "Measured: standard entropy 230.23 J/(mol K)."], "structure": {"cell": {"a": 4.821, "b": 10.358, "c": 6.986, "beta": 89.7}, "sites": [["Ag", "4e", 0.2293, 0.0848, 0.1271], ["Ag", "4e", 0.2217, 0.7492, 0.0965], ["Se", "4e", 0.2515, 0.0924, 0.6578], ["O", "4e", 0.1034, 0.6064, 0.8557], ["O", "4e", 0.2739, 0.5347, 0.313], ["O", "4e", 0.3124, 0.2186, 0.812]], "relaxed_in": "r²SCAN", "starting_structure": "a calculated one from the Materials Project"}, "ground_state": {"method": "r²SCAN", "program": "dft", "energy_above_hull_meV_per_atom": 0, "magnetic_order": "none"}, "notes_on_the_results": {"notes": ["No mode is imaginary at the wavevectors that were calculated. Between them the interpolation dips to 4i cm⁻¹ in a few modes, which is probably its own error.", "The zone's boundary is listed only where a wave doubles the cell. The softest mode there has 67% of its kinetic energy on Ag, 19% on Se and 14% on O.", "The displacements are unsettled and may be far off, and the sums at 50 to 200 K are less sure than the rest, since they rest on the longest waves, which the interpolation makes too soft."]}, "run_times": {"this_property": ["r²SCAN single point, 163 runs: from 17 s (24 atoms, 96 k-points) to 68 s (48 atoms, 48 k-points) on 16 vCPUs (AMD EPYC), summing to 2.1 h.", "r²SCAN DFPT permittivity and Born charges with their ground state (24 atoms, 48 k-points, further k-points of its own for the field's response): 40 s on 16 vCPUs (AMD EPYC).", "phonopy, phonon spectrum and thermal properties from given force constants (24 atoms): 17 s on 4 vCPUs (Intel Xeon).", "phonopy, phonon density of states from given force constants (24 atoms): 5 s on 4 vCPUs (Intel Xeon).", "phonopy, phonon dispersion from given force constants (24 atoms): 2 s on 4 vCPUs (Intel Xeon).", "Together these used 35 vCPU-hours."]}}